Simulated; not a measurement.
{"formula": "Ra3In2UO9", "space_group": "P-3m1", "property": "band gap", "method": {"name": "HSE06, without phonons or spin–orbit coupling, but for the values that name the coupling", "program": "dft", "known_error": "In our three tests on gaps that end in an empty f level, HSE06 without spin–orbit coupling lay 0 to 1.1 eV above the measured optical gap."}, "notes": ["The change that spin–orbit coupling makes to the gap is from HSE06 made self-consistent with it.", "The remaining notes are on the crystal's structure and ground state.", "Nearly all the compounds of Ra from which the hull is built are copies of like elements' compounds, so a missing competing phase is likelier than usual."], "structure": {"cell": {"a": 6.079, "c": 7.478}, "sites": [["Ra", "1a", 0, 0, 0], ["Ra", "2d", "1/3", "2/3", 0.3096], ["In", "2d", "1/3", "2/3", 0.8408], ["U", "1b", 0, 0, 0.5], ["O", "3e", 0.5, 0, 0], ["O", "6i", 0.1622, 0.8378, 0.6604]], "relaxed_in": "r²SCAN", "starting_structure": "a guess, made by putting other elements into another crystal's structure, with its cell estimated from like compounds, by learned potentials and a fit to DFT's volumes"}, "values": {"band_gap_eV": 3.13, "gap_type": "indirect", "valence_top_at": "Γ", "conduction_bottom_at": "A", "least_direct_gap_eV": 3.17, "least_direct_gap_at": "Γ", "band_gap_with_spin_orbit_eV": 2.95, "least_direct_gap_with_spin_orbit_eV": 2.99}, "ground_state": {"method": "r²SCAN", "program": "dft", "energy_above_hull_meV_per_atom": 0, "band_gap_eV": 1.62, "band_gap_with_spin_orbit_eV": 1.47, "magnetic_order": "none"}, "run_times": {"this_property": ["HSE06 single point with band energies (15 atoms, 36 k-points, bands at 3 k-points): 1.8 min on 16 vCPUs (AMD EPYC).", "HSE06 single point (15 atoms, 18 k-points): 46 s on 16 vCPUs (Intel Xeon).", "HSE06+SOC single point (15 atoms, 18 k-points): 2.2 min on 32 vCPUs (Intel Xeon).", "Together these used 1.9 vCPU-hours."]}}